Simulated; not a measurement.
{"formula": "Sr3In9Ge2", "space_group": "Immm", "property": "relaxed structure and formation energy", "method": {"name": "r²SCAN", "program": "dft", "known_error": "On alloys and other crystals with few anions or none in our tests, it missed measured formation enthalpies by 0.05 eV per atom and volumes by 1.5% on average. Its competing phases and elements may have used any of our builds. Put on one zero, their energies agreed within 0.13 meV per atom in nine of ten, but about one magnetic run in fifty ended in another state."}, "notes": ["A learned potential took the relaxation's first steps, and DFT finished it. No distortion of lower symmetry was looked for, except any that an order of spins or orbitals brings, so the crystal may be unstable against one.", "The hull is built from a list of measured and predicted phases of these elements, in the same method. Most of those were relaxed by a learned potential and then loosely by DFT, which in a few left the potential's cell as it was.", "The states at the Fermi level are averaged over about 0.1 eV.", "A label such as Sr1 counts that element's sites, in the structure's order.", "The formation energy is relative to fcc Sr (ferromagnetic in r²SCAN, unlike the real metal; the moments lower that metal by about 8 meV per Sr atom), tetragonal In and diamond Ge.", "Our list of phases has no other structure of this formula, so none was compared."], "values": {"formation_energy_eV_per_atom": -0.36, "energy_above_hull_meV_per_atom": 72, "cohesive_energy_eV_per_atom": 2.84, "band_gap_eV": 0.0, "states_at_fermi_level_per_eV_per_atom": 0.33, "unenhanced_sommerfeld_coefficient_mJ_per_K2_per_mol_of_atoms": 0.79, "density_g_per_cm3": 6.24, "volume_Å3_per_atom": 27.38, "magnetic_order": "none", "dimensions_of_bonding": 3, "is_polar": false, "nearest_neighbours_Å": {"In–Ge": 2.81, "In–In": 2.87, "Sr–Ge": 3.34, "Sr–In": 3.57}, "neighbours": {"Sr1": "12 In (4 at 3.57 and 8 at 3.62 Å), 4 Ge at 4.17 Å and 2 Sr at 4.31 Å", "Sr2": "2 Ge at 3.34 Å, 14 In at 3.60 to 4.04 Å and 1 Sr at 4.31 Å", "In1": "4 In at 3.13 Å, 4 Ge at 3.35 Å and 4 Sr at 3.62 Å [distorted cuboctahedron]", "In2": "4 In (1 at 2.99, 2 at 3.00 and 1 at 3.13 Å), 2 Ge at 3.23 Å and 4 Sr (1 at 3.57, 2 at 3.60 and 1 at 3.82 Å)", "In3": "1 Ge at 2.81 Å, 4 In (1 at 2.87, 1 at 2.99 and 2 at 3.00 Å) and 4 Sr (2 at 3.62 and 2 at 3.67 Å)", "Ge": "8 In (2 at 2.81, 4 at 3.23 and 2 at 3.35 Å, the nearest two 97° apart) and 2 Sr at 3.34 Å"}, "lowest_mixture_of_other_formulas": [{"formula": "SrIn4", "space_group": "I4/mmm", "share_of_atoms": 0.536, "formation_energy_eV_per_atom": -0.407, "structure_is_from": "the Materials Project"}, {"formula": "SrIn2Ge2", "space_group": "P-3m1", "share_of_atoms": 0.357, "formation_energy_eV_per_atom": -0.412, "structure_is_by_analogy": true}, {"formula": "SrIn2", "space_group": "P6_3/mmc", "share_of_atoms": 0.107, "formation_energy_eV_per_atom": -0.621, "structure_is_from": "the Materials Project"}], "energy_above_that_mixture_meV_per_atom": 72}, "structure": {"cell": {"a": 5.122, "b": 10.896, "c": 13.735}, "sites": [["Sr", "2a", 0, 0, 0], ["Sr", "4i", 0, 0, 0.3139], ["In", "2d", 0.5, 0, 0.5], ["In", "8l", 0, 0.2748, 0.1416], ["In", "8l", 0, 0.3681, 0.3461], ["Ge", "4h", 0, 0.1978, 0.5]], "relaxed_in": "r²SCAN", "before_relaxation": {"source": "a calculated one from the Alexandria database", "space_group": "Immm", "cell": {"a": 5.205, "b": 10.95, "c": 13.785}, "sites": [["Sr", "2a", 0, 0, 0], ["Sr", "4i", 0, 0, 0.312], ["In", "2d", 0.5, 0, 0.5], ["In", "8l", 0, 0.2747, 0.139], ["In", "8l", 0, 0.3671, 0.3462], ["Ge", "4h", 0, 0.194, 0.5]]}}, "notes_on_the_results": {"notes": ["No moments survive from a start with parallel spins."]}, "run_times": {"relaxation_and_ground_state": ["The learned potential PET-MAD, first guess at the structure, which DFT may not use (14 atoms): 15 s on 4 vCPUs (AMD EPYC).", "r²SCAN single point, 2 runs (14 atoms): 17 s (96 k-points, light settings) and 21 s (45 k-points, spin-polarised) on 4 vCPUs (AMD EPYC).", "r²SCAN single point, 2 runs (14 atoms): 9 s (96 k-points, spin-polarised, light settings) and 13 s (288 k-points) on 16 vCPUs (AMD EPYC).", "r²SCAN relaxation, 2 runs (14 atoms): 21 s (135 k-points, 7 steps) and 23 s (288 k-points, 5 steps) on 16 vCPUs (AMD EPYC).", "r²SCAN single point with band energies (14 atoms, 135 k-points, bands at 114 k-points): 21 s on 16 vCPUs (AMD EPYC).", "Together these used 27 vCPU-minutes."]}}